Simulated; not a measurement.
{"formula": "Ag6ThBr12", "space_group": "R-3", "property": "orbital make-up of the electronic states", "method": {"name": "r²SCAN+rVV10, with Löwdin's projections of the states", "program": "our DFT code", "known_error": "In our tests on 61 crystals, our DFT code and VASP agreed within 0.05 eV on a centre and 1 point on a share nine times in ten, but another choice of orbitals often changes a share by 10 to 60% of itself, and typically moves a centre by 0.1 eV, or by 0.3 for an early metal's d and 0.7 for a metal's p."}, "notes": ["Our DFT code projects the states on free atoms' orbitals, made orthogonal by Löwdin's method, and our own script averages over energy, so counts and shares are approximate.", "A shell's centre is the mean energy of the middle 80% of its filled states, over all its element's atoms, and its marks are the means around their 10% and 90% points. Its count includes its share of the bonds, so a formally empty shell has one too.", "Energies are from the Fermi level, and states are counted down to −12 eV, or −17 for Th 6d and Br 4p. A shell may have gaps between its marks, so its centre is a mean and needn't be a level. Weight in a distant band can pull a mark far out, and the centre too.", "Densities of states are of both spins, and are converged to about 5%, except beside narrow peaks and in dips. Those at the Fermi level are averaged over about 0.1 eV, so beside a steep edge they take in its tail.", "The rest of the states lies in shells that aren't named, such as most elements' outer s, or in no orbital, as between the atoms. Most metals' empty p shells aren't projected on, so their neighbours' counts and shares take in part of that weight.", "The d shell of Th is wide enough to take in part of the neighbours' states, so its weight in the filled states and at the Fermi level can be too high.", "The f shell of Th is empty in the free atom, so its count is mixed in from other states, and its weight in the filled states and at the Fermi level depends much on the projection.", "These states are calculated without spin–orbit coupling, which would split Br 4p, Th 5f and Th 6d."], "caution": "The crystal's structure or ground state is in some doubt; see the notes after the results.", "structure": {"cell": {"a": 12.008, "c": 13.15}, "sites": [["Ag", "18f", 0.0037, 0.2491, 0.6337], ["Th", "3a", 0, 0, 0], ["Br", "18f", 0.0027, 0.187, 0.3767], ["Br", "18f", -0.0001, 0.1891, 0.8712]], "relaxed_in": "r²SCAN+rVV10", "starting_structure": "a calculated one from the Alexandria database"}, "values": {"filled_shells": {"Ag 4d": {"electrons_per_atom": 9.8, "centre_eV": -2.96, "lower_mark_eV": -4.2, "upper_mark_eV": -1.4}, "Th 6d": {"electrons_per_atom": 2.1, "centre_eV": null, "lower_mark_eV": null, "upper_mark_eV": -1.7}, "Th 5f": {"electrons_per_atom": 0.6, "centre_eV": -2.0, "lower_mark_eV": -3.5, "upper_mark_eV": -0.9}, "Br 4p": {"electrons_per_atom": 5.4, "centre_eV": -2.56, "lower_mark_eV": -4.4, "upper_mark_eV": -0.9}}, "states_at_the_fermi_level_per_eV_per_atom": 0.29, "mean_states_per_eV_per_atom_in_ranges_from_the_fermi_level": {"−1.5 to 0 eV": 0.87, "−0.3 to 0 eV": 0.28, "0 to 0.3 eV": 0.35, "0 to 1.5 eV": 0.07}, "shares_at_the_fermi_level_percent": {"Br 4p": 63, "Ag 4d": 34, "Th 6d": 1, "the rest": 2}, "states_at_the_fermi_level_per_eV_per_atom_of_its_element": {"Ag 4d": 0.31, "Th 6d": 0.031, "Th 5f": 0.025, "Br 4p": 0.28}}, "ground_state": {"method": "r²SCAN+rVV10", "program": "our DFT code", "energy_above_hull_meV_per_atom": 62, "magnetic_order": "none"}, "notes_on_the_results": {"notes": ["Part of Th 6d lies far down, among the s bands, which pull its lower mark down to −14.9 eV, and can pull its centre too, which comes out at −4.48 eV, so neither is given as a value.", "Within 1.5 eV of the Fermi level the density of states, per eV and atom and averaged over about 0.1 eV, is highest (1.69) at −1.25 eV. Within 1.5 eV of the Fermi level it is lowest (0.000) at +1.45 eV.", "The remaining notes are on the crystal's structure and ground state.", "The crystal's relaxation moved far from the starting structure.", "The crystal's strongest bonds, judged by their lengths, formed layers before its relaxation, and now form a three-dimensional network.", "The ground state's Fermi level lies about 0.2 eV below a gap of about 2.4 eV, with 2 holes between them for every 19 atoms.", "By the formula's charges, there are holes on its Ag or its anions, which r²SCAN+rVV10 may spread too far. So the real crystal may have moments or a gap, as most other salts with such holes do in our calculations."]}, "run_times": {"this_property": ["Our DFT code, r²SCAN+rVV10 single point with density of states (19 atoms, 5×5×5 k-mesh, 8×8×8 k-mesh for the density of states): 69 s on 16 vCPUs (Intel Xeon)."]}}